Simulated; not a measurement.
{"formula": "Ba3ZnPtO6", "space_group": "R-3c", "property": "point defect", "of": {"defect": "Li on Zn's site"}, "method": {"name": "HSE06 supercell at one k-point, with the atoms held where r²SCAN left them after a search in PBEsol, and corrected for its size", "program": "VASP 6.6.1, with our DFT code for the band gap and the permittivities, and pydefect 0.10.1 for the correction"}, "notes": ["Charges from +1 to −1 were calculated, in a supercell of 66 atoms whose images lie 10.1 Å apart. There, at one mean-value k-point, away from Γ, VASP relaxed nine defect structures with PBEsol, and then, with r²SCAN, the best at each charge that the defect held. A relaxation stops, often at its first step in the second functional, once it is predicted to gain under 4 meV more in the first or 8 meV in the second, and that gain is counted. One that runs out of steps may have up to 50 meV left. The size correction (after Kumagai and Oba) uses a static permittivity of 15.1 to 15.2 by axis.", "This method has missed carriers that trap themselves on low-spin Co in its oxides, so it may miss one on Pt here, and a level near a band edge may in truth be deeper.", "Only the nearest neighbours are listed, so longer bonds may be left out.", "In such a compound of Pt, HSE06's gap may be too wide as well as too narrow, and the levels' depths err with it.", "The remaining notes are on the crystal's structure and ground state.", "In our tests on compounds of Rh, Ir, Pd, Pt or Au with oxygen or a halogen, the gap in r²SCAN was typically 30 to 50% narrower than HSE06's, which may itself be too wide.", "With spin–orbit coupling a gap in r²SCAN is usually too narrow, so it needn't be nearer the real one than the gap without."], "values": {"host_band_gap_eV": 4.31, "stable_charges": [0, -1], "transition_levels": [{"charges": "0/-1", "above_valence_band_eV": 0.58, "below_conduction_band_eV": 3.73}]}, "structure": {"cell": {"a": 10.118, "c": 11.49}, "sites": [["Ba", "18e", 0.3621, 0, 0.25], ["Zn", "6a", 0, 0, 0.25], ["Pt", "6b", 0, 0, 0], ["O", "36f", 0.0161, 0.1619, 0.3856]], "relaxed_in": "r²SCAN", "starting_structure": "a guess, made by putting other elements into another crystal's structure, and relaxing or resizing it with learned potentials"}, "ground_state": {"method": "r²SCAN", "program": "our DFT code", "energy_above_hull_meV_per_atom": 0, "magnetic_order": "none"}, "notes_on_the_results": {"notes": ["VASP then ran HSE06 on three of the defect's structures and on the perfect cell, with the atoms held. Those are the states that were stable in r²SCAN or might become so, and the hybrid hasn't tested any other charge. The valence-band top is the perfect cell's highest level, moved by r²SCAN's step from its k-point to the true top, and the gap of 4.3 eV is HSE06's by our DFT code. These values leave out spin–orbit coupling, which narrows the ground state's gap by 0.10 eV.", "As the Fermi level rises through the gap, the defect's charge goes from 0 to −1. (0/−1) lies 0.58 eV above the valence-band top and 3.73 eV below the conduction-band bottom. No positive state was found to be stable in the gap.", "Counting from the valence-band top, the study from r²SCAN's energies, in the same gap, has (0/−1) at 1.00 eV.", "At a charge of −1, it has 6 O at 2.23 to 2.36 Å, where Zn had 6 O at 2.21 Å. At a charge of 0, with one unpaired electron and 47% of the atoms' spin on one Pt, it has 6 O at 2.14 to 2.46 Å, where Zn had 6 O at 2.21 Å."], "on_the_method": {"known_error": "Only two deep acceptors' levels were checked, which were 0.06 and 0.13 eV deeper than measured."}}, "run_times": {"this_property": ["Our DFT code, r²SCAN single point (22 atoms, 32 k-points): 15 s on 4 vCPUs (Intel Xeon).", "Our DFT code, HSE06 single point with band energies (22 atoms, 3×3×3 k-mesh, bands at 1 k-point): 57 s on 16 vCPUs (Intel Xeon).", "Our DFT code, r²SCAN single point with band energies (22 atoms, 54 k-points, bands at 4 k-points): 23 s on 4 vCPUs (Intel Xeon).", "Our DFT code, r²SCAN DFPT Γ-point phonons, permittivity and Born charges with their ground state (22 atoms, 32 k-points, further k-points of its own for the field's response): 36 s on 16 vCPUs (AMD EPYC).", "pydefect, finite-size charge corrections, 13 runs: 2 to 3 s each on 4 vCPUs, summing to 36 s.", "Its runs, timed or not, include those on the perfect crystal, and the semilocal search for the defect's structures."]}}